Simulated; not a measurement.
{"formula": "CaZnF4", "space_group": "I4_1/a", "property": "point defect", "of": {"defect": "Zn on Ca's site"}, "method": {"name": "HSE06 supercell at one k-point, with the atoms held where r²SCAN left them after a search in PBEsol, and corrected for its size", "program": "VASP 6.6.1, with our DFT code for the band gap and the permittivities, and pydefect 0.10.1 for the correction", "known_error": "This sort of defect wasn't checked systematically, but donors' levels deeper than 0.1 eV were 0.3 eV from measured ones on average, and anion vacancies' 0.5 eV; it binds localised holes less deeply than our study in r²SCAN, by up to 2 eV in the widest gaps."}, "notes": ["Charges from +2 to −2 were calculated, in a supercell of 60 atoms whose images lie 10.0 Å apart. There, at one mean-value k-point, away from Γ, VASP relaxed 19 defect structures with PBEsol, and then, with r²SCAN, the best at each charge that the defect held. A relaxation stops, often at its first step in the second functional, once it is predicted to gain under 4 meV more in the first or 8 meV in the second, and that gain is counted. One that runs out of steps may have up to 50 meV left. The size correction (after Kumagai and Oba) uses a static permittivity of 10.9 to 13.0 by axis.", "An electron that might trap itself beside it wasn't sought. Only the nearest neighbours are listed, so longer bonds may be left out.", "The remaining notes are on the crystal's structure and ground state.", "The gap of a halide in r²SCAN is typically 25 to 35% too narrow, by our tests."], "caution": "Some of these results are doubtful; see the notes after them.", "structure": {"origin_choice": 2, "cell": {"a": 5.256, "c": 10.988}, "sites": [["Ca", "4a", 0, 0.25, 0.125], ["Zn", "4b", 0, 0.25, 0.625], ["F", "16f", 0.1795, 0.0095, 0.2857]], "relaxed_in": "r²SCAN", "starting_structure": "a measured one from the Crystallography Open Database"}, "values": {"host_band_gap_eV": 7.75, "stable_charges": null, "transition_levels": [{"charges": "+1/0", "above_valence_band_eV": 0.72, "below_conduction_band_eV": 7.03}, {"charges": "0/-2", "above_valence_band_eV": null, "below_conduction_band_eV": null}]}, "ground_state": {"method": "r²SCAN", "program": "our DFT code", "energy_above_hull_meV_per_atom": 13, "magnetic_order": "none"}, "notes_on_the_results": {"notes": ["VASP then ran HSE06 on four of the defect's structures and on the perfect cell, with the atoms held. Those are the states that were stable in r²SCAN or might become so, and the hybrid hasn't tested any other charge. The valence-band top is the perfect cell's highest level, moved by r²SCAN's step from its k-point to the true top, and the gap of 7.8 eV is HSE06's by our DFT code.", "The study in r²SCAN has these doubts. At a charge of −2, but for the move of the conduction-band bottom to HSE06's, electrons are bound hardly more deeply than in the perfect crystal, if at all, and may lie on the host. So that charge isn't counted. By this method a hole also traps itself in the perfect crystal, by 1.55 eV, so no more than the rest of its depth binds it to the defect. Whether a charge more negative than 0 is stable isn't known, since that turns on an energy that this method can't give. The hybrid ran only on its structures, so a level beside a charge of −2 isn't settled here either.", "As the Fermi level rises through the gap, the defect's charge seems to go from +1 to 0, then −2. (+1/0) lies 0.72 eV above the valence-band top and 7.03 eV below the conduction-band bottom. (0/−2) isn't settled, and came out 6.98 eV above the valence-band top and 0.77 eV below the conduction-band bottom. It takes more than one electron at once (negative U), and there the charge −1 lies 0.44 eV higher.", "Counting from the valence-band top, the study from r²SCAN's energies, in the same gap, has (+1/0) at 1.89 eV; (0/−2) at 6.82 eV. That study's energy at a charge of +1 isn't plain r²SCAN's, whose self-interaction tends to spread a carrier. The trapped hole's energy is taken from its orbital, as calculated in the same structure without that carrier. Not all of that study's levels are settled.", "At a charge of 0, it has 8 F at 2.09 to 2.38 Å, where Ca had 8 F at 2.32 to 2.37 Å. At a charge of +1, with one unpaired electron and 96% of the atoms' spin on two F, it has 6 F at 2.03 to 2.17 Å, where Ca had 8 F at 2.32 to 2.37 Å (of which 2 F are now 2.73 to 3.31 Å away), and lies 0.3 Å off the site, and one F atom has moved 0.9 Å away from the defect's site. At a charge of −2, it has 8 F at 2.69 to 2.74 Å, where Ca had 8 F at 2.32 to 2.37 Å.", "With self-interaction taken out, the study in r²SCAN traps a hole 1.89 eV from the valence-band top, at a charge of +1. Methods can differ by half an eV or more on such a carrier, even on one structure.", "HSE06 often makes so wide a gap too narrow, by a few tenths of an eV or, in the widest, by over 2 eV, so levels may lie further from one edge or both than is given, and one just inside the true gap may be missed.", "The remaining notes are on the crystal's structure and ground state.", "Learned potentials relaxed some other structures of this formula and put them higher, and DFT didn't calculate them, so one may still be lower."]}, "run_times": {"this_property": ["Our DFT code, r²SCAN single point (12 atoms, 75 k-points): 7 s on 4 vCPUs (AMD EPYC).", "Our DFT code, HSE06 single point (12 atoms, 32 k-points): 13 s on 16 vCPUs (AMD EPYC).", "Our DFT code, r²SCAN single point with band energies (12 atoms, 128 k-points, bands at 4 k-points): 6 s on 4 vCPUs (AMD EPYC).", "Our DFT code, r²SCAN DFPT Γ-point phonons, permittivity and Born charges with their ground state (12 atoms, 75 k-points, further k-points of its own for the field's response): 14 s on 16 vCPUs (AMD EPYC).", "pydefect, finite-size charge corrections, 29 runs: 2 to 3 s each on 4 vCPUs (Intel Xeon), summing to 67 s.", "Its runs, timed or not, include those on the perfect crystal, and the semilocal search for the defect's structures."]}}